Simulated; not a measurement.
{"material": "amorphous SiO₂/largely crystalline HfO₂ with an oxide layer of 50% Al and 50% W", "family": "dipole layers between amorphous silica and largely crystalline hafnia", "design": {"dopant": "Al", "codopant": "W", "share": 50}, "added_cations_1e14_per_cm2": {"Al": 3.63, "W": 3.63}, "method": "Learned potentials made this structure. NEP89 quenched the two films, and PET-MAD relaxed them, and then, with every mass set to 25 u, melted the middle of the stack at 5000 K, held it at 3200 K for 4.5 ps, cooled it to 1400 K in 9 ps and then to 100 K, and relaxed it. r²SCAN at 500 eV (PAW, Γ point, dipole correction) then relaxed it for up to 12 steps, towards 0.12 eV/Å. Atoms tagged 0 stayed where the potentials put them, and those tagged 2 moved as one body. The undoped stacks' and crystalline oxides' values were calculated beforehand in the DFT code, with the same PAW files. A threshold shift is the vacuum step of a blank, which is the same stack with a layer of HfO₂, less this stack's.", "check_against_measurements": "This method missed its check: for six elements, differences between mean shifts were 0.32 V off, where 0.25 was allowed and predicting no change gives 0.44. That supports a large change's direction, and not its size. The other quantities are unchecked. Measured with Al alone, in other stacks: +40 mV for each 10¹⁴/cm² (Suarez-Segovia et al., IEEE Electron Device Letters), and +0.12 V for 0.56 nm of its oxide (Zheng et al., IEEE Transactions on Electron Devices, 2022). No measured shift was compared for W.", "limits": "There is no silicon channel, gate metal or fixed charge, and the layer was put at the interface by hand. The potentials have no explicit long-range electrostatics. PET-MAD's energies favour large dipoles more than r²SCAN's do, so it probably exaggerates differences between layers. The slab's free faces can set its gap. The melt's height is fixed by an assumed volume for each oxide, which the added thickness mostly repeats.", "note": "This is one small glass. Its step scatters from glass to glass by 0.6 to 1.2 V, depending on the layer, so only the mean of many is a prediction. A state's shares are as the DFT code divides it among the atoms, and another division would give other shares.", "zero_of_the_shifts": "The blank only adds HfO₂ to HfO₂, which should shift nothing, yet its vacuum step lies 0.26 ± 0.05 V from that of the stack with no layer, for an unknown cause. So the zero of these shifts is unsure by about that much, and those from the blank were mostly more negative than the measured ones.", "threshold_shift_of_all_cells_V": {"mean": 0.095, "standard_error": 0.073, "cells": 124, "mean_from_the_stack_with_no_layer": 0.362}, "r2SCAN": {"vacuum_step_hafnia_less_silica_eV": -2.251, "slab_gap_eV": 3.149, "highest_filled_state_shares": {"O": 0.96, "Si": 0.03, "Hf": 0.0, "Al": 0.0, "W": 0.0}, "lowest_empty_state_shares": {"O": 0.4, "Si": 0.0, "Hf": 0.04, "Al": 0.02, "W": 0.54}, "threshold_shift_V": 0.474, "largest_force_left_eV_per_angstrom": 0.11, "dopants": {"Al": {"effective_coordination_number": 4.12, "oxygen_bond_angstrom": 1.791, "share_of_its_oxygens_on_Si": 0.56, "share_of_its_oxygens_on_Hf": 0.12}, "W": {"effective_coordination_number": 4.04, "oxygen_bond_angstrom": 1.8, "share_of_its_oxygens_on_Si": 0.18, "share_of_its_oxygens_on_Hf": 0.35}}, "Si_O_Si_bridges": 39, "oxygens_on_one_Si": 18, "O_O_bonds": 0}, "structure_from_the_learned_potentials": {"cell_angstrom": [10.5, 10.5, 30.0], "elements": "O O Si O Si Si Si O O O O Si O O O O O O O Si O Si O Si O Si Si O O Si O Si O O O O O Si O O Si O Si Si O O Si O O O O Si Si O O O Si O Si O O O O O O O O Si O Si Si O O O O O Hf O O Hf Hf Hf O O Hf O O O O O Hf O O Hf Hf Hf Hf O O O O O Hf O Hf O O O Hf O O O O O O O Hf Hf Hf Hf Hf O Hf Hf O O O O O O Hf O O Hf O O O Hf O O Hf O O O O Al O O O O O O O O Al O Al W O O W O Al O W W O O O O", "tags": "10101110010010010110101010010010010000111011101000000100111001110110001011212111111121122221121212111121122121122222111111212111111121111221111111111111111111111111111111", "positions_angstrom": [[3.943, 1.546, 10.06], [4.858, 1.587, 7.665], [5.16, 7.106, 9.498], [4.294, 5.002, 6.743], [2.771, 0.395, 14.828], [0.671, 1.893, 13.156], [2.525, 5.88, 14.454], [9.667, 4.363, 6.148], [8.791, 8.791, 8.291], [2.069, 2.258, 12.529], [9.619, 6.216, 7.811], [8.195, 3.984, 6.769], [4.469, 6.587, 10.836], [8.882, 0.385, 5.196], [7.023, 5.058, 6.412], [8.601, 2.526, 10.883], [2.601, 3.229, 5.932], [5.501, 1.725, 12.208], [8.072, 10.274, 11.64], [2.325, 1.642, 6.033], [10.361, 2.419, 16.604], [7.65, 1.052, 6.042], [7.978, 5.11, 10.566], [9.894, 7.629, 8.548], [6.148, 0.188, 10.242], [5.708, 5.776, 7.0], [1.197, 8.036, 6.272], [9.348, 5.852, 12.622], [0.794, 8.129, 7.869], [0.125, 5.529, 6.717], [6.177, 8.303, 9.918], [8.999, 10.402, 8.297], [2.305, 1.253, 7.636], [4.352, 4.352, 12.057], [0.942, 1.291, 5.29], [7.701, 0.554, 7.594], [5.988, 5.991, 8.588], [3.509, 1.893, 8.542], [7.758, 7.718, 11.744], [6.208, 7.961, 19.477], [4.577, 5.93, 12.306], [0.524, 9.231, 5.419], [6.78, 9.355, 11.059], [5.513, 1.63, 10.574], [9.748, 6.507, 19.68], [8.339, 3.732, 8.365], [8.701, 6.453, 11.211], [3.242, 3.494, 8.552], [4.696, 9.592, 7.108], [5.389, 7.23, 6.339], [7.774, 2.646, 5.99], [4.857, 0.524, 6.407], [4.173, 8.086, 7.016], [3.399, 6.55, 13.26], [3.883, 7.493, 8.51], [3.593, 0.827, 5.424], [7.79, 3.602, 9.921], [0.943, 6.18, 14.07], [6.591, 3.6, 15.109], [1.544, 5.079, 7.377], [6.196, 0.616, 5.509], [10.265, 0.972, 12.204], [5.973, 6.23, 13.025], [9.738, 7.165, 10.138], [0.556, 6.672, 5.651], [9.508, 0.454, 9.692], [3.185, 1.424, 15.996], [10.387, 0.167, 5.776], [2.803, 8.039, 6.156], [2.924, 4.26, 7.147], [9.059, 0.961, 11.142], [10.269, 0.291, 7.387], [4.925, 2.741, 21.515], [8.474, 1.019, 21.985], [6.039, 4.499, 22.98], [5.561, 4.42, 18.649], [1.764, 6.245, 23.957], [8.045, 1.228, 18.139], [9.713, 9.444, 19.457], [1.496, 6.382, 20.153], [5.052, 9.587, 19.293], [5.082, 6.164, 19.451], [5.99, 7.972, 15.078], [8.353, 7.99, 21.866], [9.449, 0.996, 23.734], [7.376, 2.731, 20.328], [6.612, 9.748, 17.239], [6.037, 0.998, 22.987], [8.235, 2.746, 24.081], [3.093, 7.997, 23.918], [6.927, 6.251, 22.362], [6.589, 5.11, 15.853], [0.578, 4.616, 20.707], [1.764, 9.742, 23.96], [4.007, 8.027, 22.126], [6.927, 2.748, 22.362], [1.21, 2.703, 20.313], [8.233, 6.241, 24.077], [2.661, 9.362, 15.148], [6.586, 0.467, 14.786], [1.005, 7.994, 21.166], [2.604, 9.763, 22.127], [9.451, 4.497, 23.722], [3.752, 9.467, 17.748], [6.515, 2.763, 18.53], [3.089, 0.995, 23.908], [0.012, 2.739, 23.018], [2.229, 2.625, 18.694], [6.927, 9.749, 22.365], [8.458, 4.45, 22.002], [5.026, 6.239, 21.567], [8.232, 9.743, 24.087], [0.011, 6.244, 23.021], [0.011, 9.742, 23.03], [6.036, 7.998, 22.988], [0.724, 4.492, 24.794], [3.974, 4.498, 22.048], [3.973, 0.982, 22.056], [3.765, 3.003, 13.286], [3.14, 1.066, 17.934], [9.046, 4.655, 20.074], [1.294, 10.496, 17.451], [9.449, 7.997, 23.73], [8.294, 7.951, 19.711], [3.091, 4.498, 23.906], [3.736, 7.976, 20.068], [1.115, 0.894, 14.554], [5.032, 9.783, 21.451], [9.819, 2.749, 19.594], [1.539, 7.845, 18.647], [2.216, 8.314, 16.778], [7.271, 5.93, 20.316], [0.724, 0.997, 24.804], [8.967, 0.821, 19.978], [10.441, 8.692, 13.176], [0.515, 0.794, 20.583], [2.581, 6.248, 22.123], [1.763, 2.744, 23.955], [0.723, 7.991, 24.802], [7.009, 2.548, 16.39], [1.37, 9.489, 20.021], [3.313, 5.181, 20.034], [9.118, 0.069, 15.948], [2.491, 2.721, 22.001], [5.091, 6.838, 17.435], [0.266, 0.727, 16.215], [0.27, 8.129, 15.862], [8.374, 4.257, 18.058], [5.178, 3.081, 14.699], [0.586, 4.936, 17.82], [6.287, 2.937, 9.94], [9.522, 4.996, 15.46], [3.839, 0.66, 13.665], [10.348, 3.131, 13.679], [5.545, 0.344, 13.333], [5.992, 9.253, 12.587], [9.226, 4.412, 13.694], [9.847, 4.098, 16.975], [7.831, 7.283, 17.492], [2.724, 6.629, 15.89], [7.44, 0.536, 16.408], [7.307, 10.006, 20.302], [6.819, 7.703, 13.361], [5.18, 1.251, 18.517], [6.507, 6.861, 16.371], [10.136, 7.476, 14.309], [8.276, 7.415, 14.492], [2.755, 4.298, 14.439], [7.694, 3.665, 13.98], [3.182, 0.319, 19.964]]}, "structure_after_r2SCAN": {"cell_angstrom": [10.5, 10.5, 30.0], "elements": "O O Si O Si Si Si O O O O Si O O O O O O O Si O Si O Si O Si Si O O Si O Si O O O O O Si O O Si O Si Si O O Si O O O O Si Si O O O Si O Si O O O O O O O O Si O Si Si O O O O O Hf O O Hf Hf Hf O O Hf O O O O O Hf O O Hf Hf Hf Hf O O O O O Hf O Hf O O O Hf O O O O O O O Hf Hf Hf Hf Hf O Hf Hf O O O O O O Hf O O Hf O O O Hf O O Hf O O O O Al O O O O O O O O Al O Al W O O W O Al O W W O O O O", "tags": "10101110010010010110101010010010010000111011101000000100111001110110001011212111111121122221121212111121122121122222111111212111111121111221111111111111111111111111111111", "positions_angstrom": [[3.912, 1.545, 10.061], [4.858, 1.587, 7.665], [5.163, 7.115, 9.47], [4.294, 5.002, 6.743], [2.647, 0.361, 14.697], [0.592, 1.901, 13.078], [2.434, 5.839, 14.344], [9.667, 4.363, 6.148], [8.791, 8.791, 8.291], [1.98, 2.217, 12.407], [9.619, 6.216, 7.811], [8.195, 3.984, 6.769], [4.478, 6.638, 10.82], [8.882, 0.385, 5.196], [7.023, 5.058, 6.412], [8.541, 2.523, 10.864], [2.601, 3.229, 5.932], [5.454, 1.723, 12.159], [8.004, 10.255, 11.598], [2.325, 1.642, 6.033], [10.197, 2.408, 16.464], [7.65, 1.052, 6.042], [7.934, 5.105, 10.546], [9.894, 7.629, 8.548], [6.126, 0.214, 10.173], [5.708, 5.776, 7.0], [1.197, 8.036, 6.272], [9.265, 5.869, 12.588], [0.794, 8.129, 7.869], [0.125, 5.529, 6.717], [6.176, 8.331, 9.818], [8.999, 10.402, 8.297], [2.305, 1.253, 7.636], [4.271, 4.341, 11.941], [0.942, 1.291, 5.29], [7.701, 0.554, 7.594], [5.988, 5.991, 8.588], [3.509, 1.893, 8.542], [7.679, 7.7, 11.681], [5.974, 7.897, 19.314], [4.53, 5.904, 12.247], [0.524, 9.231, 5.419], [6.724, 9.366, 10.98], [5.488, 1.646, 10.526], [9.494, 6.443, 19.523], [8.339, 3.732, 8.365], [8.642, 6.461, 11.159], [3.242, 3.494, 8.552], [4.696, 9.592, 7.108], [5.389, 7.23, 6.339], [7.774, 2.646, 5.99], [4.857, 0.524, 6.407], [4.173, 8.086, 7.016], [3.352, 6.52, 13.195], [3.883, 7.493, 8.51], [3.593, 0.827, 5.424], [7.752, 3.606, 9.893], [0.871, 6.16, 13.938], [6.489, 3.579, 14.966], [1.544, 5.079, 7.377], [6.196, 0.616, 5.509], [10.154, 0.948, 12.205], [5.927, 6.162, 12.983], [9.718, 7.161, 10.134], [0.556, 6.672, 5.651], [9.496, 0.458, 9.692], [3.077, 1.378, 15.868], [10.387, 0.167, 5.776], [2.803, 8.039, 6.156], [2.924, 4.26, 7.147], [8.983, 0.956, 11.118], [10.269, 0.291, 7.387], [4.658, 2.68, 21.318], [8.2, 0.966, 21.796], [5.764, 4.437, 22.784], [5.329, 4.358, 18.443], [1.489, 6.183, 23.761], [7.859, 1.204, 17.984], [9.471, 9.387, 19.287], [1.22, 6.313, 19.949], [4.851, 9.537, 19.134], [4.851, 6.094, 19.249], [5.844, 7.991, 14.941], [8.077, 7.928, 21.676], [9.174, 0.934, 23.538], [7.128, 2.712, 20.142], [6.476, 9.718, 17.08], [5.762, 0.936, 22.791], [7.96, 2.684, 23.885], [2.818, 7.935, 23.722], [6.652, 6.189, 22.166], [6.519, 5.08, 15.71], [0.314, 4.546, 20.566], [1.489, 9.68, 23.764], [3.73, 7.959, 21.925], [6.652, 2.686, 22.166], [0.956, 2.644, 20.141], [7.958, 6.179, 23.881], [2.462, 9.331, 15.003], [6.486, 0.427, 14.636], [0.776, 7.934, 20.969], [2.337, 9.701, 21.942], [9.176, 4.435, 23.526], [3.566, 9.436, 17.587], [6.294, 2.713, 18.338], [2.814, 0.933, 23.712], [-0.263, 2.677, 22.822], [1.996, 2.587, 18.543], [6.652, 9.687, 22.169], [8.177, 4.39, 21.822], [4.761, 6.175, 21.371], [7.957, 9.681, 23.891], [-0.264, 6.182, 22.825], [-0.264, 9.68, 22.834], [5.761, 7.936, 22.792], [0.449, 4.43, 24.598], [3.704, 4.44, 21.853], [3.705, 0.922, 21.864], [3.676, 2.981, 13.148], [2.946, 1.047, 17.801], [8.796, 4.582, 19.91], [1.112, 10.481, 17.346], [9.174, 7.935, 23.534], [8.061, 7.893, 19.493], [2.816, 4.436, 23.71], [3.502, 7.934, 19.879], [1.01, 0.913, 14.464], [4.768, 9.719, 21.281], [9.57, 2.687, 19.433], [1.312, 7.792, 18.465], [2.064, 8.257, 16.625], [7.009, 5.851, 20.129], [0.448, 0.935, 24.608], [8.737, 0.76, 19.808], [10.302, 8.634, 13.089], [0.272, 0.736, 20.422], [2.311, 6.178, 21.932], [1.488, 2.682, 23.759], [0.448, 7.929, 24.606], [6.877, 2.498, 16.228], [1.135, 9.432, 19.823], [3.063, 5.133, 19.834], [9.007, 0.017, 15.812], [2.227, 2.662, 21.82], [4.988, 6.789, 17.239], [0.121, 0.716, 16.089], [0.135, 8.026, 15.757], [8.208, 4.232, 17.867], [5.057, 3.101, 14.58], [0.431, 4.913, 17.738], [6.244, 2.962, 9.903], [9.414, 5.022, 15.327], [3.732, 0.607, 13.548], [10.308, 3.173, 13.575], [5.429, 0.302, 13.217], [5.891, 9.224, 12.47], [9.126, 4.387, 13.583], [9.711, 4.094, 16.835], [7.694, 7.285, 17.362], [2.619, 6.568, 15.794], [7.324, 0.496, 16.253], [7.045, 9.967, 20.111], [6.713, 7.682, 13.265], [4.976, 1.208, 18.38], [6.41, 6.851, 16.188], [10.0, 7.394, 14.194], [8.129, 7.38, 14.434], [2.649, 4.253, 14.311], [7.614, 3.602, 13.855], [2.952, 0.273, 19.805]]}, "run_times": ["melt and quench of 2 cells with the learned potential PET-MAD, 64 runs (170 atoms): 2,884 to 5,459 s each on 4 vCPUs (AMD EPYC).", "r²SCAN relaxation, 127 runs (170 atoms): 126 to 1,342 s each on 16 vCPUs (AMD EPYC, Intel Xeon).", "HSE06 single point, 4 runs (170 atoms): 478 to 1,537 s each on 16 vCPUs (AMD EPYC, Intel Xeon)."]}